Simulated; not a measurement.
{"formula": "Cu2WTe4", "space_group": "I-42m", "property": "band gap", "method": {"name": "HSE06, without phonons or spin–orbit coupling, but for the values that name the coupling", "program": "dft", "known_error": "In our tests on nine compounds of Cu with an early transition metal, HSE06 was usually too wide, by 0.3 eV on average, and in two such oxides of Ag it was within 0.25."}, "notes": ["The change that spin–orbit coupling makes to the gap is from HSE06 made self-consistent with it.", "Coordinates of k are in the reciprocal axes of the conventional cell."], "values": {"band_gap_eV": 1.11, "gap_type": "indirect", "valence_top_at": "zone-boundary point k = (0.5, 0.5, 0)", "conduction_bottom_at": "zone-boundary point k = (0, 0, 1)", "least_direct_gap_eV": 1.3, "least_direct_gap_at": "zone-boundary point k = (0.5, 0.5, 0)", "band_gap_with_spin_orbit_eV": 0.93, "least_direct_gap_with_spin_orbit_eV": 1.19}, "structure": {"cell": {"a": 5.728, "c": 11.866}, "sites": [["Cu", "4c", 0, 0.5, 0], ["W", "2a", 0, 0, 0], ["Te", "8i", 0.2509, 0.2509, 0.1326]], "relaxed_in": "r²SCAN+rVV10", "starting_structure": "a calculated one from the Alexandria database"}, "ground_state": {"method": "r²SCAN+rVV10", "program": "dft", "energy_above_hull_meV_per_atom": 34, "band_gap_eV": 0.77, "band_gap_with_spin_orbit_eV": 0.63, "magnetic_order": "none"}, "notes_on_the_results": {"notes": ["The remaining notes are on the crystal's structure and ground state.", "An estimate puts this formula's other structure higher. It rests on a stored DFT result in the DFT code's r²SCAN+rVV10."]}, "run_times": {"this_property": ["HSE06 single point with band energies, 2 runs (7 atoms): 15 s (16 k-points, bands at 1 k-point) and 55 s (75 k-points, bands at 5 k-points) on 16 vCPUs (AMD EPYC).", "HSE06 single point (7 atoms, 75 k-points): 43 s on 16 vCPUs (AMD EPYC).", "HSE06+SOC single point with band energies (7 atoms, 16 k-points, bands at 1 k-point): 93 s on 16 vCPUs (AMD EPYC).", "Together these used 55 vCPU-minutes."]}}